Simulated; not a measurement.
{"fragment": "AlH(CH3)2Cl", "formula": "AlC2H7Cl", "face": "θ-CuAl₂(001)", "about": "Part of a network of reactions for the thermal atomic layer deposition of CuAl2 on itself. The slab was cut from the crystal at rev-vdW-DF2's lattice (a = 6.044, c = 4.870 Å), and is 7.1 Å thick, with its lowest 55% of atoms held and Al outermost. In rev-vdW-DF2 it had the lowest surface energy of 29 endings of 9 low-index faces that aren't polar, each in its smallest cell, at chemical potentials midway between those of the film's equilibria with its two neighbouring solids. In rev-vdW-DF2's tests of this slab with Cl, CO and an adatom, a finer k-mesh than the energies' moved an energy of adsorption by up to 0.07 eV (5.8%), a wider cell (where the site was the same) by 0.02 eV (1.8%), and more held layers by 0.10 eV (8.0%), where the percentages are of those energies' mean size. The film is taken to be this form of the crystal, though it may grow in another, or be amorphous.", "method": "Plane-wave PAW DFT. rev-vdW-DF2 made the structures and vibrations, from starts that learned potentials proposed, and r²SCAN+rVV10, optB88-vdW and RPBE are single points on those structures. optB88-vdW is close kin to rev-vdW-DF2, so their agreement shows little, and RPBE has no dispersion, so it binds large fragments too weakly. A star marks what is adsorbed. Each fragment is alone in its cell on a clean face, where a film that grows is crowded and rough. Energies are electronic, with no zero-point energy unless they say so. The slab is Al64Cu24, with its lowest 48 atoms held, in a cell of 1.46 nm² by 25 Å, with a dipole correction. Its k-mesh is 3×3 for structures and 3×3 for energies, which are extrapolated from a Gaussian smearing of 0.2 eV. Each energy had a search for lower electronic states. rev-vdW-DF2's also tested for a magnet, and the other methods have spin only where it found one. Free molecules and solids were relaxed in rev-vdW-DF2 too, in cells and meshes of their own, and each method has one cutoff for them and the slab. Atoms count as bonded within 1.22 times the sum of their covalent radii plus 0.1 Å, and hollows of different stacking aren't told apart. Wavenumbers are with the slab held still, so by the reduced mass the stretch of a bond to one of its atoms is too low, by up to about half where that atom is much the lighter.", "search": "The learned potential PET-MAD relaxed 112 starts, which were made by docking it at random sites. It then tried 64 changes to the lowest. Another learned potential relaxed 144 more starts. DFT relaxed 5 of the proposed structures.", "known_errors": ["Against 9 binding energies of H, O and small molecules on Ru, Rh and Ir, derived from measurements, the mean absolute error was 0.33 eV (29% of the mean size) in rev-vdW-DF2, 0.49 (43%) in r²SCAN+rVV10, 0.33 (29%) in optB88-vdW and 0.29 (25%) in RPBE. In rev-vdW-DF2, all of them were too strong. RPBE's error is mostly that of NH₃ and two alkanes, which it binds too weakly or not at all. In rev-vdW-DF2, 7 differences between them of over 0.2 eV (0.61 on average) were 25% off, and 100% had the right sign. So rev-vdW-DF2 missed our pass mark (0.2 eV and 25%, with differences under 50% off and 85% right in sign). Trends between faces are barely tested. No measured case had a halogen, a precursor or a large ligand, or was on Mo or a compound.", "In all 26 whole reactions that were checked against tabulated enthalpies (of metal halides, carbonyls and RuO₄), all four methods put the way from the gaseous precursor to the film too far uphill, by a mean 1.6 to 1.9 eV a molecule (47% to 57% of the mean size). Their spread doesn't show this error, and how it's shared among the steps is unknown.", "A random 75 early fragments were searched again, about three times as hard and from another seed. In rev-vdW-DF2 that found a state over 0.1 eV lower (3% of a mean formation energy) in 6 of them, by at most 0.8 eV. The larger ones among them had had about 50 to 65 starts on PET-MAD, where later ones have 112."], "first_starts_that_became_something_else_on_PET-MAD": {"AlH(CH3)Cl* + CH3*": 12, "AlH(CH3)2* + Cl*": 5, "Al(CH3)2Cl* + H*": 3}, "formation_energy_eV": {"reaction": "Al(solid) + 2 CH4(g) + HCl(g) → AlH(CH3)2Cl* + H2(g)", "rev-vdW-DF2": -1.47, "r²SCAN+rVV10": -1.51, "optB88-vdW": -1.79, "RPBE": -0.49, "range": "1.30 eV, 99% of their mean size (0.32 eV without RPBE)", "signs": "agree"}, "in_rev-vdW-DF2": {"bonded": "Al to 3 Al; Cl to 1 Al; H to 1 Al", "bonds_to_the_slab_Å": {"Al1–Al(s)": [2.81, 2.81, 3.1], "Cl10–Al(s)": [2.23], "H11–Al(s)": [1.68]}, "own_bonds_Å": {"Al1–C2": 1.99, "Al1–C6": 1.99, "Al1–Cl10": 2.84, "Al1–H11": 1.83}, "bader_charge_e": -1.11, "bader_charges_e": {"Al1": 1.96, "C2": -0.69, "C6": -0.69, "Cl10": -0.85}, "work_function_eV": {"clean": 4.06, "with_it": 4.37}, "largest_move_of_a_slab_atom_Å": 0.33, "poses_and_their_eV_above_it_on_the_structures_mesh": [["Al to 3 Al; Cl to 1 Al; H to 1 Al", 0.0], ["Cl to 1 Al; H to 1 Al", 0.02], ["Al to 3 Al; C to 1 Al; Cl to 1 Al; H to 1 Al", 0.05], ["Al to 4 Al and 1 Cu; C to 1 Al; Cl to 1 Al; H to 1 Al", 0.3]], "structure_Å": "Al1 0.00 0.00 2.34; C2 1.24 1.27 3.23; H3 1.08 2.32 2.95; H4 2.30 1.02 3.03; H5 1.07 1.19 4.32; C6 -1.28 -1.24 3.23; H7 -1.25 -1.01 4.31; H8 -0.99 -2.29 3.09; H9 -2.32 -1.11 2.90; Cl10 -2.01 2.00 2.48; H11 1.24 -1.24 1.84; Al(s) -1.32 -0.60 -0.07; Al(s) 0.59 1.31 -0.07; Al(s) 1.61 -1.62 0.24; Al(s) -2.36 2.36 0.31"}, "run_times": ["a search for a fragment's poses with the learned potential PET-MAD (99 atoms): 627 s on 16 vCPUs (AMD EPYC).", "relaxations with a learned potential, and not DFT (99 atoms): 18 s on one shared H100.", "rev-vdW-DF2 relaxation of a slab, 6 runs (88 to 99 atoms): 45 to 654 s each on 16 vCPUs (AMD EPYC).", "rev-vdW-DF2 single point on a slab, with a search for lower electronic states, 4 runs (88 to 99 atoms): 29 to 320 s each on 16 vCPUs (AMD EPYC).", "r²SCAN+rVV10 single point on a slab, with a search for lower electronic states, 2 runs (88 to 99 atoms): 112 to 297 s each on 16 vCPUs (AMD EPYC).", "optB88-vdW single point on a slab, with a search for lower electronic states, 2 runs (88 to 99 atoms): 32 to 119 s each on 16 vCPUs (AMD EPYC).", "RPBE single point on a slab, with a search for lower electronic states, 2 runs (88 to 99 atoms): 34 to 50 s each on 16 vCPUs (AMD EPYC).", "rev-vdW-DF2 force constants of an adsorbate by finite differences in the DFT code, 2 runs (99 atoms): 960 to 1,327 s each on 16 vCPUs (AMD EPYC)."]}